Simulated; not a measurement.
{"formula": "LiBeP", "space_group": "P4/nmm", "property": "point defect", "of": {"defect": "interstitial H"}, "method": {"name": "DD-RSH-CAM supercell at one k-point, with the atoms held where r²SCAN left them after a search in PBEsol, and corrected for its size", "program": "VASP 6.6.1, with our DFT code for the band gap and the permittivities, and pydefect 0.10.1 for the correction", "known_error": "Hydrogen's levels were 0.13 eV from measured ones on average in eight semiconductors."}, "notes": ["Charges from +1 to −1 were calculated, in a supercell of 60 atoms whose images lie 10.1 Å apart. There, at one mean-value k-point, away from Γ, VASP relaxed ten defect structures with PBEsol, and then, with r²SCAN, the best at each charge that the defect held. A relaxation stops, often at its first step in the second functional, once it is predicted to gain under 4 meV more in the first or 8 meV in the second, and that gain is counted. One that runs out of steps may have up to 50 meV left. The size correction (after Kumagai and Oba) uses a static permittivity of 10.9 to 16.4 by axis.", "Only its likeliest places were calculated, so a lower one may have been missed. Only the nearest neighbours are listed, so longer bonds may be left out.", "The remaining notes are on the crystal's structure and ground state.", "The gap in r²SCAN is typically 20 to 30% too narrow, by our tests."], "caution": "Some of these results are doubtful; see the notes after them.", "values": {"host_band_gap_eV": 1.93, "stable_charges": null, "transition_levels": [{"charges": "+1/-1", "above_valence_band_eV": null, "below_conduction_band_eV": null}]}, "structure": {"origin_choice": 2, "cell": {"a": 3.608, "c": 6.003}, "sites": [["Li", "2c", 0.25, 0.25, 0.3535], ["Be", "2a", 0.75, 0.25, 0], ["P", "2c", 0.25, 0.25, 0.783]], "relaxed_in": "r²SCAN", "starting_structure": "a measured one from the Crystallography Open Database"}, "ground_state": {"method": "r²SCAN", "program": "our DFT code", "energy_above_hull_meV_per_atom": 0, "magnetic_order": "none"}, "notes_on_the_results": {"notes": ["VASP then ran DD-RSH-CAM on two of the defect's structures and on the perfect cell, with the atoms held. Those are the states that were stable in r²SCAN or might become so, and the hybrid hasn't tested any other charge. The valence-band top is the perfect cell's highest level, moved by r²SCAN's step from its k-point to the true top, and the gap of 1.9 eV is DD-RSH-CAM's by our DFT code. DD-RSH-CAM's share of exact exchange falls from 100% at short range to 13% at long range, which is the inverse of the crystal's electronic permittivity, and is half way between at 0.4 Å.", "As the Fermi level rises through the gap, the defect's charge seems to go from +1 to −1. (+1/−1) isn't settled: at a charge of 0, the search for a trapped electron found only one that has at most a quarter of its orbital on any one atom, and whose depth this method can't give. Such a carrier can still be a small polaron that one atom shares with its neighbours. By r²SCAN or r²SCAN+rVV10, with the self-interaction taken out, most that we examined had over two thirds of their orbital on seven atoms. Whatever that state's energy, the charges +1 and −1 cross 1.03 eV above the valence-band top and 0.90 eV below the conduction-band bottom, so the donor level is at least that deep. The charge of −1 may not be stable at all, since the state at a charge of 0 may lie lower.", "Counting from the valence-band top, the study from r²SCAN's energies, in HSE06's gap of 1.8 eV, has (+1/−1) unsettled at 0.97 eV.", "At a charge of +1, it has 1 P at 1.44 Å. At a charge of −1, it has 4 Li at 1.78 Å."]}, "run_times": {"this_property": ["Our DFT code, r²SCAN DFPT permittivity and Born charges with their ground state (6 atoms, 192 k-points, 1,152-point k-mesh for the density and further k-points of its own for the field's response): 75 s on 4 vCPUs (AMD EPYC 7R43).", "Our DFT code, RPA@r²SCAN dielectric matrix at one q-point with its ground state (6 atoms, 8 k-points, 702 empty bands, 150 eV screening cutoff): 10 s on 4 vCPUs (Intel Xeon).", "Our DFT code, DD-RSH-CAM single point (6 atoms, 128 k-points): 13 s on 16 vCPUs (Intel Xeon).", "Our DFT code, DD-RSH-CAM's screened stand-in single point with band energies (6 atoms, 128 k-points, bands at 3 k-points): 25 s on 16 vCPUs (Intel Xeon).", "Our DFT code, r²SCAN single point (6 atoms, 128 k-points): 7 s on 4 vCPUs (Intel Xeon Platinum 8259CL).", "Our DFT code, HSE06 single point with band energies (6 atoms, 128 k-points, bands at 3 k-points): 17 s on 16 vCPUs (AMD EPYC).", "Our DFT code, r²SCAN single point with band energies (6 atoms, 216 k-points, bands at 4 k-points): 5 s on 4 vCPUs (AMD EPYC).", "Our DFT code, r²SCAN DFPT Γ-point phonons, permittivity and Born charges with their ground state (6 atoms, 192 k-points, 600-point k-mesh for the density and further k-points of its own for the field's response): 35 s on 4 vCPUs (AMD EPYC).", "pydefect, finite-size charge corrections, 18 runs: 2 to 4 s each on 4 vCPUs, summing to 44 s.", "Its runs, timed or not, include those on the perfect crystal, and the semilocal search for the defect's structures."]}}